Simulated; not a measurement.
{"formula": "Pd6AlSn2", "space_group": "P-62m", "property": "orbital make-up of the electronic states", "method": {"name": "r²SCAN, with Löwdin's projections of the states", "program": "our DFT code", "known_error": "In our tests on 61 crystals, our DFT code and VASP agreed within 0.05 eV on a centre and 1 point on a share nine times in ten, but another choice of orbitals often changes a share by 10 to 60% of itself, and typically moves a centre by 0.1 eV, or by 0.3 for an early metal's d and 0.7 for a metal's p."}, "notes": ["Our DFT code projects the states on free atoms' orbitals, made orthogonal by Löwdin's method, and our own script averages over energy, so counts and shares are approximate.", "A shell's centre is the mean energy of the middle 80% of its filled states, over all its element's atoms, and its marks are the means around their 10% and 90% points. Its count includes its share of the bonds, so a formally empty shell has one too.", "Energies are from the Fermi level, and states are counted down to −12 eV, or −17 for Al 3p, Sn 5s and Sn 5p. A shell may have gaps between its marks, so its centre is a mean and needn't be a level. Weight in a distant band can pull a mark far out, and the centre too.", "Densities of states are of both spins, and are converged to about 5%, except beside narrow peaks and in dips. Those at the Fermi level are averaged over about 0.1 eV, so beside a steep edge they take in its tail.", "The rest of the states lies in shells that aren't named, such as most elements' outer s, or in no orbital, as between the atoms. Most metals' empty p shells aren't projected on, so their neighbours' counts and shares take in part of that weight.", "These states are calculated without spin–orbit coupling, which would split Sn 5p."], "structure": {"cell": {"a": 7.068, "c": 3.38}, "sites": [["Pd", "3f", 0.3785, 0, 0], ["Pd", "3g", 0.7424, 0, 0.5], ["Al", "1a", 0, 0, 0], ["Sn", "2d", "1/3", "2/3", 0.5]], "relaxed_in": "r²SCAN", "starting_structure": "a calculated one from the Alexandria database"}, "values": {"filled_shells": {"Pd 4d": {"electrons_per_atom": 9.4, "centre_eV": -3.0, "lower_mark_eV": -4.8, "upper_mark_eV": -1.5}, "Al 3p": {"electrons_per_atom": 2.0, "centre_eV": -3.77, "lower_mark_eV": -6.0, "upper_mark_eV": -0.7}, "Sn 5s": {"electrons_per_atom": 1.3, "centre_eV": -8.02, "lower_mark_eV": -9.7, "upper_mark_eV": -2.2}, "Sn 5p": {"electrons_per_atom": 2.6, "centre_eV": -3.72, "lower_mark_eV": -6.1, "upper_mark_eV": -0.6}}, "states_at_the_fermi_level_per_eV_per_atom": 0.33, "mean_states_per_eV_per_atom_in_ranges_from_the_fermi_level": {"−1.5 to 0 eV": 0.58, "−0.3 to 0 eV": 0.36, "0 to 0.3 eV": 0.29, "0 to 1.5 eV": 0.2}, "shares_at_the_fermi_level_percent": {"Pd 4d": 40, "Sn 5p": 27, "Al 3p": 10, "Sn 5s": 6, "the rest": 17}, "states_at_the_fermi_level_per_eV_per_atom_of_its_element": {"Pd 4d": 0.2, "Al 3p": 0.31, "Sn 5s": 0.084, "Sn 5p": 0.4}}, "ground_state": {"method": "r²SCAN", "program": "our DFT code", "energy_above_hull_meV_per_atom": 4, "magnetic_order": "none"}, "notes_on_the_results": {"notes": ["Within 1.5 eV of the Fermi level the density of states, per eV and atom and averaged over about 0.1 eV, is highest (1.67) at the lower end of that range. Within 1.5 eV of the Fermi level it is lowest (0.13) at +1.00 eV."]}, "run_times": {"this_property": ["Our DFT code, r²SCAN single point with density of states (9 atoms, 396 k-points, 2,299-point k-mesh for the density of states): 21 s on 16 vCPUs (AMD EPYC)."]}}